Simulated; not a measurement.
{"formula": "TaNb6Sb", "space_group": "Amm2", "property": "relaxed structure and formation energy", "method": {"name": "r²SCAN", "program": "dft", "known_error": "On alloys and other crystals with few anions or none in our tests, it missed measured formation enthalpies by 0.05 eV per atom and volumes by 1.5% on average. Its competing phases and elements may have used any of our builds. Put on one zero, their energies agreed within 0.13 meV per atom in nine of ten, but about one magnetic run in fifty ended in another state."}, "notes": ["A learned potential took the relaxation's first steps, and DFT finished it. No distortion of lower symmetry was looked for, except any that an order of spins or orbitals brings, so the crystal may be unstable against one.", "The values with spin–orbit coupling rest on a further run, with no atom moved. All the others leave it out.", "The hull is built from a list of measured and predicted phases of these elements, in the same method. Most of those were relaxed by a learned potential and then loosely by DFT, which in a few left the potential's cell as it was.", "In our tests the cohesive energies of 22 transition metals missed by 0.4 eV per atom on average, and a compound carries its elements' errors in proportion.", "The states at the Fermi level are averaged over about 0.1 eV.", "A label such as Nb1 counts that element's sites, in the structure's order.", "The formation energy is relative to bcc Ta, bcc Nb and rhombohedral Sb."], "values": {"formation_energy_eV_per_atom": -0.125, "energy_above_hull_meV_per_atom": 76, "cohesive_energy_eV_per_atom": 6.26, "band_gap_eV": 0.0, "states_at_fermi_level_per_eV_per_atom": 0.74, "unenhanced_sommerfeld_coefficient_mJ_per_K2_per_mol_of_atoms": 1.75, "density_g_per_cm3": 9.75, "volume_Å3_per_atom": 18.31, "magnetic_order": "none", "formation_energy_with_spin_orbit_eV_per_atom": -0.125, "band_gap_with_spin_orbit_eV": 0.0, "states_at_fermi_level_with_spin_orbit_per_eV_per_atom": 0.74, "dimensions_of_bonding": 3, "is_polar": true, "nearest_neighbours_Å": {"Nb–Nb": 2.81, "Ta–Nb": 2.86, "Nb–Sb": 2.87}, "neighbours": {"Ta": "12 Nb (8 at 2.86 to 2.89 and 4 at 3.31 to 3.37 Å) and 2 Sb at 3.28 Å", "Nb1": "10 Nb (8 at 2.86 to 2.89 and 2 at 3.39 Å), 2 Sb at 3.27 Å and 2 Ta at 3.31 Å", "Nb2": "10 Nb (4 at 2.81, 4 at 2.87 and 2 at 3.39 Å), 2 Sb at 3.31 Å and 2 Ta at 3.37 Å", "Nb3": "10 Nb at 2.81 to 3.57 Å, 2 Ta at 2.86 and 2.89 Å and 2 Sb at 2.96 Å", "Nb4": "2 Sb at 2.87 Å, 10 Nb (4 at 2.87 to 2.88 and 6 at 3.31 to 3.34 Å) and 2 Ta at 2.88 Å", "Sb": "12 Nb at 2.87 to 3.31 Å and 2 Ta at 3.28 Å"}, "lowest_mixture_of_other_formulas": [{"formula": "TaNb12Sb3", "space_group": "Pmmm", "share_of_atoms": 0.667, "formation_energy_eV_per_atom": -0.282, "structure_is_by_analogy": true}, {"formula": "Ta3Nb13", "space_group": "Amm2", "share_of_atoms": 0.235, "formation_energy_eV_per_atom": -0.003, "structure_is_from": "Alexandria"}, {"formula": "Ta2Nb3", "space_group": "C2/m", "share_of_atoms": 0.098, "formation_energy_eV_per_atom": -0.005, "structure_is_by_analogy": true}], "energy_above_that_mixture_meV_per_atom": 65}, "structure": {"cell": {"a": 4.714, "b": 6.622, "c": 9.382}, "sites": [["Ta", "2a", 0, 0, 0], ["Nb", "2a", 0, 0, 0.4847], ["Nb", "2b", 0.5, 0, 0.744], ["Nb", "4d", 0, 0.2302, 0.7424], ["Nb", "4e", 0.5, 0.2502, 0.9937], ["Sb", "2b", 0.5, 0, 0.2438]], "relaxed_in": "r²SCAN", "before_relaxation": {"source": "a calculated one from the Alexandria database", "space_group": "Amm2", "cell": {"a": 4.729, "b": 6.648, "c": 9.425}, "sites": [["Ta", "2a", 0, 0, 0], ["Nb", "2a", 0, 0, 0.4854], ["Nb", "2b", 0.5, 0, 0.7442], ["Nb", "4d", 0, 0.2295, 0.7426], ["Nb", "4e", 0.5, 0.2499, 0.9941], ["Sb", "2b", 0.5, 0, 0.2445]]}}, "notes_on_the_results": {"notes": ["The crystal lies 76 meV per atom above another structure of this formula, one built by analogy with a form of TaNb₆Sn, in space group Pm-3. That structure has a formation energy of −0.200 eV per atom and 18.4 Å³ per atom, and is listed with 8 atoms in its primitive cell. On its own mesh of k-points, that structure's gap is zero in r²SCAN.", "No lower state came from starting with parallel or opposed spins."]}, "run_times": {"relaxation_and_ground_state": ["The learned potential PET-MAD, first guess at the structure, which DFT may not use (8 atoms): 11 s on 4 vCPUs (AMD EPYC).", "r²SCAN single point, 20 runs (8 atoms): from 15 s (72 k-points, spin-polarised) to 71 s (216 k-points, spin-polarised, light settings) on 4 vCPUs (Intel Xeon), summing to 12 min.", "r²SCAN relaxation, 2 runs (8 atoms): 22 s (240 k-points, 7 steps) and 29 s (648 k-points, 5 steps) on 16 vCPUs (Intel Xeon).", "r²SCAN single point with band energies (8 atoms, 288 k-points, bands at 250 k-points): 11 s on 16 vCPUs (Intel Xeon).", "r²SCAN single point with density of states (8 atoms, 126 k-points, 1,008-point k-mesh for the density of states): 29 s on 4 vCPUs (Intel Xeon).", "r²SCAN+SOC single point with density of states (8 atoms, 126 k-points, 1,008-point k-mesh for the density of states): 55 s on 16 vCPUs (Intel Xeon).", "Together these used 80 vCPU-minutes."]}}